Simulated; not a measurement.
{"formula": "Ti4NbIr5", "space_group": "P4/mmm", "property": "orbital make-up of the electronic states", "method": {"name": "r²SCAN, with Löwdin's projections of the states", "program": "our DFT code", "known_error": "In our tests on 61 crystals, our DFT code and VASP agreed within 0.05 eV on a centre and 1 point on a share nine times in ten, but another choice of orbitals often changes a share by 10 to 60% of itself, and typically moves a centre by 0.1 eV, or by 0.3 for an early metal's d and 0.7 for a metal's p."}, "notes": ["Our DFT code projects the states on free atoms' orbitals, made orthogonal by Löwdin's method, and our own script averages over energy, so counts and shares are approximate.", "A shell's centre is the mean energy of the middle 80% of its filled states, over all its element's atoms, and its marks are the means around their 10% and 90% points. Its count includes its share of the bonds, so a formally empty shell has one too.", "Energies are from the Fermi level, and states are counted down to −12 eV, or −17 for Ti 3d and Nb 4d. A shell may have gaps between its marks, so its centre is a mean and needn't be a level. Weight in a distant band can pull a mark far out, and the centre too.", "Densities of states are of both spins, and are converged to about 5%, except beside narrow peaks and in dips. Those at the Fermi level are averaged over about 0.1 eV, so beside a steep edge they take in its tail.", "The rest of the states lies in shells that aren't named, such as most elements' outer s, or in no orbital, as between the atoms. Most metals' empty p shells aren't projected on, so their neighbours' counts and shares take in part of that weight.", "These states are calculated without spin–orbit coupling, which would split Ir 5d."], "values": {"filled_shells": {"Ti 3d": {"electrons_per_atom": 2.8, "centre_eV": -2.98, "lower_mark_eV": -5.5, "upper_mark_eV": -0.4}, "Nb 4d": {"electrons_per_atom": 4.2, "centre_eV": -2.67, "lower_mark_eV": -5.5, "upper_mark_eV": -0.5}, "Ir 5d": {"electrons_per_atom": 7.9, "centre_eV": -3.65, "lower_mark_eV": -5.4, "upper_mark_eV": -1.7}}, "states_at_the_fermi_level_per_eV_per_atom": 0.7, "mean_states_per_eV_per_atom_in_ranges_from_the_fermi_level": {"−1.5 to 0 eV": 0.58, "−0.3 to 0 eV": 0.63, "0 to 0.3 eV": 0.81, "0 to 1.5 eV": 1.13}, "shares_at_the_fermi_level_percent": {"Ti 3d": 58, "Ir 5d": 21, "Nb 4d": 9, "the rest": 12}, "states_at_the_fermi_level_per_eV_per_atom_of_its_element": {"Ti 3d": 1.02, "Nb 4d": 0.63, "Ir 5d": 0.29}}, "structure": {"cell": {"a": 2.921, "c": 17.664}, "sites": [["Ti", "2g", 0, 0, 0.2044], ["Ti", "2g", 0, 0, 0.4009], ["Nb", "1a", 0, 0, 0], ["Ir", "1d", 0.5, 0.5, 0.5], ["Ir", "2h", 0.5, 0.5, 0.1122], ["Ir", "2h", 0.5, 0.5, 0.3001]], "relaxed_in": "r²SCAN", "starting_structure": "a calculated one from the Alexandria database"}, "ground_state": {"method": "r²SCAN", "program": "our DFT code", "energy_above_hull_meV_per_atom": 37, "magnetic_order": "none"}, "notes_on_the_results": {"notes": ["Within 1.5 eV of the Fermi level the density of states, per eV and atom and averaged over about 0.1 eV, is highest (1.46) at the upper end of that range. Within 1.5 eV of the Fermi level it is lowest (0.46) at −0.60 eV."]}, "run_times": {"this_property": ["Our DFT code, r²SCAN single point with density of states (10 atoms, 432 k-points, 1,936-point k-mesh for the density of states): 23 s on 16 vCPUs (AMD EPYC)."]}}